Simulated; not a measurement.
{"formula": "ZrCoNiSi2", "space_group": "I-4m2", "property": "Bader charges", "method": {"name": "r²SCAN, with Bader's analysis of the density", "program": "our DFT code", "known_error": "In our tests on over 100 crystals, our DFT code's and VASP's mean charges of an element differed by 0.01 e in the median, and by about 0.3 e at most, in perchlorates, where our DFT code's match a calculation with all the electrons."}, "notes": ["A Bader charge is not an oxidation state: in a salt it's usually smaller, and in an alloy it also counts how the atoms share the space.", "Our own script averages the atoms' charges, and gives any maximum of the density on a bond between two like atoms of a non-metal or metalloid to those atoms.", "Electrons between the atoms, as in an electride, count as an atom's unless the density has a maximum there.", "The remaining notes are on the crystal's structure and ground state.", "r²SCAN can give a metal moments that are too large, or that the real one lacks, and can choose the wrong order."], "structure": {"cell": {"a": 3.759, "c": 9.598}, "sites": [["Zr", "2a", 0, 0, 0], ["Co", "2c", 0, 0.5, 0.25], ["Ni", "2d", 0, 0.5, 0.75], ["Si", "4e", 0, 0, 0.3778]], "relaxed_in": "r²SCAN", "starting_structure": "a calculated one from the Alexandria database"}, "values": {"mean_charges_e": {"Zr": 1.69, "Co": -0.58, "Ni": -0.67, "Si": -0.22}, "mean_basin_volumes_Å3": {"Zr": 13.7, "Co": 12.9, "Ni": 13.0, "Si": 14.1}}, "ground_state": {"method": "r²SCAN", "program": "our DFT code", "energy_above_hull_meV_per_atom": 0, "magnetic_order": "antiferromagnetic"}, "run_times": {"this_property": ["Our DFT code, r²SCAN single point with Bader charges (20 atoms, 400 k-points, spin-polarised): 78 s on 16 vCPUs (AMD EPYC)."]}}